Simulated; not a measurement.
{"material": "amorphous Al₇₇Si₁₇Ca₆ oxide", "family": "silicate glasses and oxynitrides", "design": {"base": "Al", "second": "Si", "second_percent": 17, "third": "Ca", "third_percent": 6, "fourth": null, "fourth_percent": 0, "nitrogen": 0}, "nominal_atomic_percent": {"Al": 30.14, "Ca": 2.35, "O": 60.86, "Si": 6.65}, "method": "One cell of this glass, which learned potentials quenched from the melt and DFT then relaxed. One cell's values scatter about the glass's. Springs kept the hot anions from pairing. So fast a quench leaves more disorder than a real glass has, and the composition may really crystallise or unmix. VASP then calculated the cells in r²SCAN+rVV10 at one k-point, without spin. A cell counts as relaxed if no force is over 0.15 eV/Å. A learned potential proposes how the ions follow a strain or a field, and directions in which it slides are pinned. That can leave one cell's modulus a fifth too high. The moduli are Voigt's averages, an upper bound. Neighbours are counted within 1.32 times the cation's usual distance to its three nearest anions, and their means are over the cations. The mean bond length averages each kind of bond's median. The formation energy is from the elements' crystals and molecules, whose runs had their own cutoff and k-meshes, with no correction. The electrons' responses are plain r²SCAN's. The spectrum is of independent electrons on a finer mesh, with the empty bands raised by HSE06's shift. Tauc's line is fitted where α is 30,000 to 200,000 per cm, and no gap is given where it ends well below the cells' lowest transitions. The index is at 633 nm, from ε∞ in a finite field, with that spectrum's dispersion.", "check_against_measurements": {"summary": "Against measurements on dense films and bulk glasses of oxides and oxynitrides, this method's mean error, and its root-mean-square error in a change, were: density 1% low and 5% (45 cases); Young's modulus 18% low and 21% (29 cases); index 1% high and 3% (34 cases); dielectric constant κ 3% low and 37% (76 cases); Tauc gap 13% low and 23% (31 cases, and 1 with no value). Over amorphous materials of all sorts, they were 1% high and 2% for 50 bond lengths, and 1% high and 13% for 53 coordination numbers. No formation energy or thermal conductivity was compared.", "properties": {"density": {"bar": "met", "least_change_taken_as_resolved": "12%"}, "Young's modulus": {"bar": "missed, with an error in a change of 21% (23% among films), against a bar of 11% and 64% for predicting no change", "least_change_taken_as_resolved": "26%"}, "refractive index": {"bar": "missed, with an error in a change of 4.1% among films, against a bar of 3.5% and 19% for predicting no change", "least_change_taken_as_resolved": "7%"}, "dielectric constant κ": {"bar": "missed, with an error in a change of 37% (45% among films), against a bar of 15% and 90% for predicting no change", "least_change_taken_as_resolved": "57%"}, "Tauc gap": {"bar": "missed, with an error in a change of 23%, against a bar of 9% and 39% for predicting no change", "least_change_taken_as_resolved": "26%"}, "mean bond length": {"bar": "missed, with an error in a change of 2.7% among films, against a bar of 2% and 22% for predicting no change", "least_change_taken_as_resolved": "4%"}, "mean coordination number": {"bar": "missed, with an error in a change of 13% (15% among films), against a bar of 10% and 69% for predicting no change", "least_change_taken_as_resolved": "17%"}}}, "atoms_in_the_cell": {"Al": 30, "Ca": 2, "O": 61, "Si": 7}, "density_g_per_cm3": 3.105, "youngs_modulus_gpa": 125.716, "mean_coordination": 4.615, "mean_bond_length_angstrom": 1.822, "formation_energy_ev_per_atom": -3.168, "bulk_modulus_gpa": 87.561, "shear_modulus_gpa": 49.86, "failures": [], "structure_from_the_learned_potential": {"cubic_cell_side_angstrom": 10.349, "positions_angstrom": {"Al": [[9.404, 2.84, 8.446], [5.908, 8.752, 10.134], [5.593, 2.474, 3.587], [0.015, 0.383, 9.619], [8.561, 1.826, 2.93], [6.972, 10.137, 2.263], [2.267, 9.548, 2.467], [3.13, 2.126, 3.024], [8.425, 7.734, 8.35], [4.91, 5.551, 7.899], [4.196, 1.566, 7.749], [4.09, 8.68, 7.28], [9.603, 8.938, 2.047], [0.941, 4.72, 8.905], [2.461, 2.024, 0.186], [0.931, 5.846, 5.548], [8.872, 6.646, 4.818], [8.108, 6.91, 0.805], [4.44, 3.691, 5.584], [1.737, 3.256, 6.503], [4.635, 9.796, 4.511], [1.367, 8.361, 4.796], [2.133, 7.111, 8.164], [3.718, 4.312, 0.307], [6.632, 7.67, 3.459], [3.013, 9.956, 9.676], [10.13, 3.956, 3.819], [1.771, 10.27, 6.849], [6.75, 1.53, 6.318], [4.031, 6.718, 4.96]], "Ca": [[6.887, 1.865, 9.905], [1.3, 6.18, 2.18]], "O": [[3.586, 1.368, 9.355], [3.91, 6.985, 8.059], [10.115, 5.758, 3.799], [4.889, 6.813, 3.367], [7.991, 3.527, 7.746], [0.486, 3.818, 2.112], [9.945, 8.507, 8.732], [6.038, 10.294, 5.621], [8.391, 3.677, 3.438], [7.811, 8.278, 4.807], [9.853, 3.961, 9.868], [4.697, 8.192, 5.676], [9.904, 7.256, 0.904], [0.699, 1.793, 0.335], [1.709, 1.058, 3.252], [4.792, 4.514, 9.31], [0.005, 7.394, 5.6], [7.374, 6.063, 3.783], [1.414, 0.299, 8.543], [2.184, 8.459, 6.905], [5.926, 1.635, 7.846], [1.586, 5.572, 7.264], [3.482, 3.007, 6.912], [7.483, 8.706, 7.297], [1.547, 1.609, 5.928], [7.755, 5.319, 1.321], [6.856, 1.438, 2.975], [4.429, 5.352, 6.04], [5.963, 2.79, 5.339], [5.346, 7.539, 0.92], [8.918, 6.037, 8.366], [3.715, 3.413, 4.05], [1.093, 6.385, 9.545], [7.883, 8.114, 2.131], [0.698, 8.656, 3.045], [8.994, 1.261, 9.001], [0.622, 9.942, 5.355], [2.924, 9.294, 4.152], [3.477, 2.804, 1.412], [8.717, 2.38, 1.237], [8.259, 0.603, 6.039], [3.505, 5.601, 1.441], [4.415, 1.072, 3.609], [8.77, 0.041, 2.594], [4.596, 9.253, 8.999], [7.396, 7.783, 9.79], [5.81, 9.216, 3.239], [2.279, 6.695, 4.646], [1.068, 4.099, 5.111], [2.699, 0.176, 0.995], [0.568, 3.303, 7.772], [3.605, 0.128, 6.858], [2.2, 3.825, 9.863], [8.73, 5.289, 5.936], [6.488, 10.219, 0.574], [2.072, 8.419, 9.599], [5.952, 3.953, 2.679], [6.553, 5.772, 7.462], [0.112, 9.5, 0.542], [9.921, 2.028, 4.146], [2.886, 7.963, 1.891]], "Si": [[10.119, 3.064, 0.861], [8.007, 5.128, 7.368], [0.777, 1.042, 4.605], [0.487, 7.982, 10.0], [7.494, 9.497, 5.915], [7.335, 4.743, 2.766], [4.176, 7.015, 1.855]]}}, "structure_relaxed_by_dft": {"cubic_cell_side_angstrom": 10.332, "positions_angstrom": {"Al": [[9.38, 2.827, 8.425], [5.907, 8.729, 10.11], [5.57, 2.47, 3.573], [0.007, 0.358, 9.59], [8.539, 1.823, 2.931], [6.96, 10.116, 2.263], [2.26, 9.536, 2.47], [3.11, 2.119, 3.021], [8.421, 7.727, 8.326], [4.907, 5.545, 7.894], [4.192, 1.568, 7.739], [4.092, 8.668, 7.268], [9.59, 8.92, 2.052], [0.938, 4.707, 8.887], [2.451, 2.016, 0.183], [0.929, 5.835, 5.534], [8.854, 6.642, 4.805], [8.097, 6.897, 0.802], [4.439, 3.692, 5.577], [1.734, 3.253, 6.49], [4.627, 9.785, 4.503], [1.373, 8.346, 4.806], [2.132, 7.097, 8.149], [3.713, 4.295, 0.31], [6.616, 7.655, 3.449], [3.022, 9.937, 9.67], [10.108, 3.95, 3.812], [1.772, 10.254, 6.841], [6.756, 1.549, 6.307], [4.032, 6.711, 4.958]], "Ca": [[6.864, 1.852, 9.894], [1.296, 6.17, 2.176]], "O": [[3.59, 1.364, 9.345], [3.905, 6.974, 8.044], [10.097, 5.753, 3.789], [4.879, 6.798, 3.364], [7.975, 3.518, 7.715], [0.48, 3.801, 2.109], [9.928, 8.52, 8.729], [6.031, 10.297, 5.607], [8.37, 3.669, 3.434], [7.795, 8.262, 4.8], [9.831, 3.95, 9.846], [4.703, 8.183, 5.667], [9.889, 7.243, 0.909], [0.691, 1.781, 0.327], [1.692, 1.049, 3.248], [4.792, 4.501, 9.299], [0.002, 7.379, 5.599], [7.361, 6.056, 3.765], [1.421, 0.299, 8.534], [2.181, 8.442, 6.885], [5.92, 1.643, 7.83], [1.585, 5.557, 7.248], [3.476, 3.005, 6.902], [7.47, 8.707, 7.288], [1.548, 1.604, 5.921], [7.746, 5.303, 1.308], [6.835, 1.432, 2.972], [4.435, 5.35, 6.035], [5.959, 2.799, 5.322], [5.347, 7.52, 0.918], [8.924, 6.032, 8.337], [3.704, 3.4, 4.05], [1.085, 6.376, 9.524], [7.871, 8.103, 2.125], [0.698, 8.638, 3.052], [8.969, 1.25, 8.988], [0.612, 9.919, 5.362], [2.918, 9.279, 4.155], [3.464, 2.798, 1.413], [8.686, 2.373, 1.234], [8.26, 0.617, 6.019], [3.491, 5.591, 1.433], [4.397, 1.067, 3.605], [8.755, 0.041, 2.596], [4.599, 9.234, 8.982], [7.396, 7.771, 9.768], [5.799, 9.2, 3.238], [2.281, 6.682, 4.644], [1.059, 4.09, 5.098], [2.7, 0.178, 1.002], [0.559, 3.295, 7.751], [3.604, 0.127, 6.854], [2.193, 3.816, 9.844], [8.701, 5.276, 5.908], [6.475, 10.196, 0.572], [2.083, 8.401, 9.581], [5.928, 3.944, 2.66], [6.548, 5.782, 7.465], [0.127, 9.484, 0.556], [9.893, 2.027, 4.148], [2.88, 7.953, 1.891]], "Si": [[10.093, 3.05, 0.855], [7.995, 5.123, 7.347], [0.761, 1.035, 4.606], [0.497, 7.971, 9.991], [7.484, 9.493, 5.9], [7.315, 4.732, 2.755], [4.168, 7.0, 1.852]]}}, "run_times": ["melt and quench on the learned potential PET-MAD-S 1.6 (with VASP's single points, to correct its pressure), 6 runs (99 to 100 atoms): 7,233 to 8,158 s each on 4 vCPUs (AMD EPYC).", "r²SCAN+rVV10 relaxation in VASP, 6 runs (99 to 100 atoms): 176 to 675 s each on 16 vCPUs (AMD EPYC, Intel Xeon).", "r²SCAN response to a field in VASP, 4 runs (99 to 100 atoms): 868 to 955 s each on 16 vCPUs (AMD EPYC).", "r²SCAN+rVV10 force constants in VASP, 4 runs (99 to 100 atoms): 381 to 632 s each on 16 vCPUs (AMD EPYC, Intel Xeon).", "r²SCAN+rVV10 elastic constants in VASP, 6 runs (99 to 100 atoms): 723 to 1,073 s each on 16 vCPUs (AMD EPYC).", "HSE06 levels in VASP, 4 runs (99 to 100 atoms): 117 to 169 s each on 16 vCPUs (AMD EPYC, Intel Xeon).", "r²SCAN optical spectrum in VASP, 4 runs (99 to 100 atoms): 344 to 598 s each on 16 vCPUs (AMD EPYC, Intel Xeon)."]}